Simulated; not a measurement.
{"formula": "MgAl2O4", "space_group": "Fd-3m", "property": "the optical frequencies, with the atoms that move in each", "method": {"name": "lattice dynamics at Γ, starting from the crystal as relaxed in BLYP", "program": "our DFT code", "run_in": "BLYP", "as_run": ["Our DFT code calculated the vibrations at Γ by perturbation theory in BLYP, for the relaxed crystal."], "in_general": "The harmonic frequencies at the zone centre of the primitive cell are calculated in the ground state's own method and magnetic order, for a metal or an insulator. They leave out the longitudinal shift, anharmonicity and the rest of the zone, so they can't show that a crystal is stable. Against 15 or more crystals' measurements, r²SCAN's and HSE06's highest frequency was typically 2 or 3% off, more if soft. Our DFT code gives the force constants, or VASP the forces on displaced atoms, from which our own scripts take them. The scripts impose the crystal's symmetry and the acoustic sum rule, and find the modes."}, "notes": ["Our DFT code calculated the vibrations at Γ by perturbation theory in BLYP, for the relaxed crystal."], "structure": {"origin_choice": 2, "cell": {"a": 8.209}, "sites": [["Mg", "8a", 0.125, 0.125, 0.125], ["Al", "16d", 0.5, 0.5, 0.5], ["O", "32e", 0.2636, 0.2636, 0.2636]], "relaxed_in": "BLYP", "starting_structure": "a measured one from the Crystallography Open Database"}, "values": {"lowest_optical_vibration_at_Γ_in_cm⁻¹": 253, "highest_vibration_at_Γ_without_the_longitudinal_shift_in_cm⁻¹": 729}, "notes_on_the_results": {"notes": ["Optical vibrations at Γ in cm⁻¹, each with the element that has the largest share of its kinetic energy: 253 (×3, 87% Al), 300 (×3, 52% Mg), 301 (×3, 70% Mg), 315 (×3, 100% O), 363 (×2, 100% Al), 379 (×2, 100% O), 416 (×3, 87% O), 431 (×3, 49% Al), 522 (×3, 73% O), 551 (×3, 39% Al), 574 (×2, 100% O), 626 (96% Al), 629 (×3, 55% O), 631 (×3, 96% O), 717 (96% O), 729 (100% O). In a polar crystal these are the transverse frequencies.", "Each element's frequency in cm⁻¹, if one of its atoms moved in every primitive cell, all in step, with the other atoms held, as a root mean square over sites and directions: Mg 378, Al 422 and O 495. The root mean square of all the frequencies at Γ, with the three acoustic ones as zero, is 460 cm⁻¹."]}, "run_times": {"this_calculation": ["Our DFT code, BLYP DFPT Γ-point phonons with their ground state (14 atoms, 4×4×4 k-mesh): 17 s on 4 vCPUs (Intel Xeon)."]}}